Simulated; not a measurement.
{"formula": "NaTl3Ce2S6", "space_group": "C2/m", "property": "relaxed structure and formation energy", "method": {"name": "r²SCAN+rVV10", "program": "our DFT code", "known_error": "On compounds with a large volume per atom in our tests, it missed measured formation enthalpies by 0.06 eV per atom and volumes by 1.7% on average. Its competing phases and elements may have used any of our builds. Put on one zero, their energies agreed within 0.13 meV per atom in nine of ten, but about one magnetic run in fifty ended in another state."}, "notes": ["A learned potential took the relaxation's first steps, and DFT finished it. No distortion of lower symmetry was looked for, except any that an order of spins or orbitals brings, so the crystal may be unstable against one.", "The values with spin–orbit coupling rest on a further run, with no atom moved. All the others leave it out. In our tests on six compounds, our DFT code and VASP differed by 0.01 eV per atom on average in the coupling's effect on the formation energy.", "The hull is built from a list of measured and predicted phases of these elements, in the same method. Most of those were relaxed by a learned potential and then loosely by DFT, which in a few left the potential's cell as it was.", "Without spin–orbit coupling, which lowers free atoms of Tl, Pb, Bi and Po, the cohesive energy is too high.", "A label such as Tl1 counts that element's sites, in the structure's order.", "The formation energy is relative to bcc Na, hcp Tl, fcc Ce and orthorhombic S₈.", "Our list of phases has no other structure of this formula, so none was compared.", "r²SCAN leaves the 4f electron of trivalent Ce at the Fermi level, which can make an insulator a metal. A partly filled 4f shell has several states in r²SCAN, and a calculation can end in one that is up to 0.1 eV per atom above the lowest.", "Without spin–orbit coupling, a narrow gap in r²SCAN+rVV10 of a compound of Sb, Te, Hg or Tl can be too wide as well as too narrow."], "caution": "Some of these results are doubtful; see the notes after them.", "structure": {"cell": {"a": 7.071, "b": 12.219, "c": 7.695, "beta": 107.37}, "sites": [["Na", "2a", 0, 0, 0], ["Tl", "2d", 0, 0.5, 0.5], ["Tl", "4h", 0, 0.1576, 0.5], ["Ce", "4g", 0, 0.3326, 0], ["S", "4i", 0.2889, 0, 0.8033], ["S", "8j", 0.2485, 0.1793, 0.2096]], "relaxed_in": "r²SCAN+rVV10", "before_relaxation": {"source": "a calculated one from the Alexandria database", "space_group": "C2/m", "cell": {"a": 7.169, "b": 12.395, "c": 7.762, "beta": 107.51}, "sites": [["Na", "2a", 0, 0, 0], ["Tl", "2d", 0, 0.5, 0.5], ["Tl", "4h", 0, 0.1585, 0.5], ["Ce", "4g", 0, 0.3327, 0], ["S", "4i", 0.2932, 0, 0.8048], ["S", "8j", 0.2495, 0.1811, 0.2068]]}}, "values": {"formation_energy_eV_per_atom": -1.393, "energy_above_hull_meV_per_atom": 12, "cohesive_energy_eV_per_atom": 4.34, "band_gap_eV": 0.86, "gap_is_direct": true, "least_direct_gap_eV": 0.86, "density_g_per_cm3": 5.8, "volume_Å3_per_atom": 26.44, "magnetic_order": "none", "formation_energy_with_spin_orbit_eV_per_atom": -1.358, "band_gap_with_spin_orbit_eV": 0.77, "least_direct_gap_with_spin_orbit_eV": 0.77, "dimensions_of_bonding": 3, "is_polar": false, "nearest_neighbours_Å": {"Ce–S": 2.71, "Na–S": 2.88, "Tl–S": 3.12}, "neighbours": {"Na": "6 S (2 at 2.88 and 4 at 2.97 Å) [NaS₆ octahedron, angles 84 to 96°]", "Tl1": "6 S (2 at 3.12 and 4 at 3.25 Å) [TlS₆ octahedron, angles 77 to 103°]", "Tl2": "6 S (2 at 3.12 and 4 at 3.24 Å) [TlS₆ octahedron, angles 76 to 107°]", "Ce": "6 S (2 at 2.71 and 4 at 2.74 Å) [CeS₆ octahedron, angles 82 to 94°]", "S1": "2 Ce at 2.71 Å, 1 Na at 2.88 Å and 3 Tl (1 at 3.12 and 2 at 3.24 Å)", "S2": "2 Ce at 2.74 Å, 1 Na at 2.97 Å and 3 Tl (1 at 3.12, 1 at 3.24 and 1 at 3.25 Å)"}, "shortest_distances_of_other_pairs_Å": {"Tl–Tl": 3.85}, "lowest_mixture_of_other_formulas": [{"formula": "Tl4CeS4", "space_group": "C2/m", "share_of_atoms": 0.54, "formation_energy_eV_per_atom": -1.008, "structure_is_from": "Alexandria"}, {"formula": "Na2CeS3", "space_group": "C2/m", "share_of_atoms": 0.25, "formation_energy_eV_per_atom": -1.79, "structure_is_by_analogy": true}, {"formula": "Ce3S5", "space_group": "Pnma", "share_of_atoms": 0.12, "formation_energy_eV_per_atom": -2.321, "structure_is_by_analogy": true}, {"formula": "TlCe2S6", "space_group": "Immm", "share_of_atoms": 0.09, "formation_energy_eV_per_atom": -1.504, "structure_is_by_analogy": true}], "energy_above_that_mixture_meV_per_atom": 12}, "notes_on_the_results": {"notes": ["Through its 6 S, Na shares edges with 6 Tl and 6 Ce, and corners with 6 Tl. Through its 6 S, each Tl shares edges with 2 Na, 6 Tl and 4 Ce, and corners with 2 Na and 4 Ce. Through its 6 S, Ce shares edges with 3 Na, 6 Tl and 3 Ce, and corners with 6 Tl.", "No moments survive from a start with parallel spins.", "The band gap is direct, at the zone-boundary point k = (0, 0, 0.5). The conduction bands are as low at Γ, to within 0.01 eV. Here k is in the reciprocal axes of the conventional cell.", "Its Ce comes out tetravalent, with no moment, which is doubtful in a compound without N, O, F or Cl: in our tests Ce was trivalent in all 30 such compounds that had a gap and a measured structure, though most of their formulas ask for that. So the real crystal, if it exists, may have moments on Ce, and then a narrower gap or none, whatever the method's usual error."]}, "run_times": {"relaxation_and_ground_state": ["The learned potential PET-MAD, first guess at the structure, which DFT may not use (12 atoms): 12 s on 4 vCPUs (AMD EPYC).", "Our DFT code, r²SCAN+rVV10 single point, 2 runs (12 atoms): 9 s (36 k-points) and 30 s (30 k-points, spin-polarised) on 4 vCPUs.", "Our DFT code, r²SCAN+rVV10 single point (12 atoms, 192 k-points): 6 s on 16 vCPUs (AMD EPYC).", "Our DFT code, r²SCAN+rVV10 relaxation, 2 runs (12 atoms): 7 s (63 k-points, 7 steps) and 14 s (135 k-points, 2 steps) on 16 vCPUs.", "Our DFT code, r²SCAN+rVV10 single point with band energies, 2 runs (12 atoms, 84 k-points): 5 s (bands at 26 k-points) and 10 s (bands at 135 k-points) on 16 vCPUs (AMD EPYC).", "Our DFT code, r²SCAN+rVV10+SOC single point with band energies (12 atoms, 36 k-points, bands at 11 k-points): 7 s on 16 vCPUs (AMD EPYC).", "Together these used 16 vCPU-minutes."]}}